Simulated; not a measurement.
{"formula": "TlLaSn2Cl8", "space_group": "P-1", "property": "electric field gradients and quadrupole couplings", "method": {"name": "r²SCAN+rVV10", "program": "dft", "known_error": "In our tests on 74 crystals, 83 quadrupole couplings of various elements lay typically 10% from the measured ones, and within 25% four times in five, though small ones can be far off."}, "notes": ["The gradients are for atoms at rest. Vzz is the tensor's principal value of largest size. A coupling is the size of eQVzz/h, for the isotope's tabulated quadrupole moment Q (Stone, IAEA, INDC(NDS)-0833, 2021). A site's number counts its element's sites in the structure's order.", "Spin–orbit coupling is left out, which can move the gradients at and beside Tl and Sn. In our tests it moved some heavy elements' by next to nothing, and Bi's in Bi₂Se₃ by over half.", "We haven't compared a gradient at Tl with measurement, so the known error doesn't cover it.", "The remaining notes are on the crystal's structure and ground state.", "Without spin–orbit coupling, the gap in r²SCAN+rVV10 of a halide of Tl or Pb is typically about 10% too narrow."], "caution": "Some of these results are doubtful; see the notes after them.", "structure": {"cell": {"a": 6.045, "b": 6.716, "c": 9.283, "alpha": 84.83, "beta": 85.89, "gamma": 90.29}, "sites": [["Tl", "1a", 0, 0, 0], ["La", "1b", 0, 0, 0.5], ["Sn", "2i", 0.5313, 0.51, 0.2401], ["Cl", "2i", 0.2323, 0.83, 0.2742], ["Cl", "2i", 0.2732, 0.8671, 0.7194], ["Cl", "2i", 0.2625, 0.3522, 0.4632], ["Cl", "2i", 0.2551, 0.3826, 0.0773]], "relaxed_in": "r²SCAN+rVV10", "starting_structure": "a calculated one from the Alexandria database"}, "values": {"sites": {"Tl": {"Vzz_1e21_V_per_m2": -9.07, "asymmetry": 0.28}, "La": {"Vzz_1e21_V_per_m2": -5.85, "asymmetry": 0.1, "isotope": "139La", "quadrupole_coupling_size_MHz": 29.1, "highest_NQR_line_MHz": 6.24}, "Sn": {"Vzz_1e21_V_per_m2": -14.4, "asymmetry": 0.15}, "Cl1": {"Vzz_1e21_V_per_m2": 5.93, "asymmetry": 0.82, "Vzz_axis": "towards a neighbouring Sn", "isotope": "35Cl", "quadrupole_coupling_size_MHz": 11.7, "highest_NQR_line_MHz": 6.48}, "Cl2": {"Vzz_1e21_V_per_m2": 6.16, "asymmetry": 0.78, "Vzz_axis": "towards a neighbouring Sn", "isotope": "35Cl", "quadrupole_coupling_size_MHz": 12.2, "highest_NQR_line_MHz": 6.67}, "Cl3": {"Vzz_1e21_V_per_m2": 8.79, "asymmetry": 0.55, "Vzz_axis": "towards a neighbouring Sn", "isotope": "35Cl", "quadrupole_coupling_size_MHz": 17.4, "highest_NQR_line_MHz": 9.11}, "Cl4": {"Vzz_1e21_V_per_m2": 11.4, "asymmetry": 0.17, "Vzz_axis": "towards a neighbouring Sn", "isotope": "35Cl", "quadrupole_coupling_size_MHz": 22.5, "highest_NQR_line_MHz": 11.3}}}, "ground_state": {"method": "r²SCAN+rVV10", "program": "dft", "energy_above_hull_meV_per_atom": 90, "magnetic_order": "none"}, "notes_on_the_results": {"notes": ["By Löwdin's projections, Cl2's p orbital along the axis of Vzz holds 1.73 electrons, and the two across it 1.86 each on average; Cl3's p orbital along the axis of Vzz holds 1.69 electrons, and the two across it 1.88 each on average; Cl4's p orbital along the axis of Vzz holds 1.65 electrons, and the two across it 1.89 each on average. These counts move charge from anions to cations, so they compare only between sites with like neighbours, and to about 0.03 electron. In our tests such counts followed large changes of a gradient, but not always those of about 10%.", "Where the asymmetry is near 1, Vzz's sign and axis say little."]}, "run_times": {"this_property": ["r²SCAN+rVV10 single point with electric field gradients (12 atoms, 108 k-points): 15 s on 16 vCPUs (Intel Xeon).", "r²SCAN+rVV10 single point (12 atoms, 108 k-points): 8 s on 16 vCPUs (AMD EPYC).", "Together these used 6.1 vCPU-minutes."]}}